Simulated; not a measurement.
{"formula": "Sc4NiPt2", "space_group": "R-3m", "property": "relaxed structure and formation energy", "method": {"name": "r²SCAN", "program": "dft", "known_error": "On alloys and other crystals with few anions or none in our tests, it missed measured formation enthalpies by 0.05 eV per atom and volumes by 1.5% on average. Its competing phases and elements may have used any of our builds. Put on one zero, their energies agreed within 0.13 meV per atom in nine of ten, but about one magnetic run in fifty ended in another state."}, "notes": ["A learned potential took the relaxation's first steps, and DFT finished it. No distortion of lower symmetry was looked for, except any that an order of spins or orbitals brings, so the crystal may be unstable against one.", "The values with spin–orbit coupling rest on a further run, with no atom moved. All the others leave it out.", "The hull is built from a list of measured and predicted phases of these elements, in the same method. Most of those were relaxed by a learned potential and then loosely by DFT, which in a few left the potential's cell as it was.", "In our tests the cohesive energies of 22 transition metals missed by 0.4 eV per atom on average, and a compound carries its elements' errors in proportion.", "The states at the Fermi level are averaged over about 0.1 eV.", "A label such as Sc1 counts that element's sites, in the structure's order.", "The formation energy is relative to hcp Sc (ferromagnetic in r²SCAN, unlike the real metal; the moments lower that metal by about 40 meV per Sc atom), ferromagnetic fcc Ni and fcc Pt.", "Our list of phases has no other structure of this formula, so none was compared."], "structure": {"cell": {"a": 4.554, "c": 22.183}, "sites": [["Sc", "6c", 0, 0, 0.1256], ["Sc", "6c", 0, 0, 0.3762], ["Ni", "3a", 0, 0, 0], ["Pt", "6c", 0, 0, 0.2517]], "relaxed_in": "r²SCAN", "before_relaxation": {"source": "a calculated one from the Alexandria database", "space_group": "R-3m", "cell": {"a": 4.582, "c": 22.287}, "sites": [["Sc", "6c", 0, 0, 0.1256], ["Sc", "6c", 0, 0, 0.3761], ["Ni", "3a", 0, 0, 0], ["Pt", "6c", 0, 0, 0.2514]]}}, "values": {"formation_energy_eV_per_atom": -0.957, "energy_above_hull_meV_per_atom": 9, "cohesive_energy_eV_per_atom": 5.55, "band_gap_eV": 0.0, "states_at_fermi_level_per_eV_per_atom": 0.56, "unenhanced_sommerfeld_coefficient_mJ_per_K2_per_mol_of_atoms": 1.31, "density_g_per_cm3": 7.86, "volume_Å3_per_atom": 18.97, "magnetic_order": "none", "formation_energy_with_spin_orbit_eV_per_atom": -0.956, "band_gap_with_spin_orbit_eV": 0.0, "states_at_fermi_level_with_spin_orbit_per_eV_per_atom": 0.54, "dimensions_of_bonding": 3, "is_polar": false, "nearest_neighbours_Å": {"Sc–Pt": 2.76, "Sc–Ni": 2.79}, "neighbours": {"Sc1": "1 Ni at 2.79 Å, 4 Pt at 2.80 Å and 6 Sc (3 at 3.20 and 3 at 3.21 Å)", "Sc2": "4 Pt (1 at 2.76 and 3 at 2.77 Å), 3 Ni at 2.80 Å and 6 Sc (3 at 3.21 and 3 at 3.24 Å)", "Ni": "8 Sc (2 at 2.79 and 6 at 2.80 Å) and 6 Pt at 3.19 Å", "Pt": "8 Sc (1 at 2.76, 3 at 2.77 and 4 at 2.80 Å) and 3 Ni at 3.19 Å"}, "lowest_mixture_of_other_formulas": [{"formula": "Sc2Pt", "space_group": "Pnma", "share_of_atoms": 0.429, "formation_energy_eV_per_atom": -1.047, "structure_is_from": "the Materials Project"}, {"formula": "Sc3Pt2", "space_group": "P-3m1", "share_of_atoms": 0.357, "formation_energy_eV_per_atom": -1.157, "structure_is_from": "OQMD"}, {"formula": "ScNi2", "space_group": "Fd-3m", "share_of_atoms": 0.214, "formation_energy_eV_per_atom": -0.488, "structure_is_from": "the Materials Project"}], "energy_above_that_mixture_meV_per_atom": 9}, "notes_on_the_results": {"notes": ["The relaxed crystal is itself among the listed phases, one from Alexandria.", "No lower state came from starting with parallel or opposed spins."]}, "run_times": {"relaxation_and_ground_state": ["The learned potential PET-OMat, first guess at the structure, which DFT may not use (7 atoms): 11 s on 4 vCPUs (Intel Xeon).", "r²SCAN single point, 7 runs: from 7 s (7 atoms, 256 k-points, light settings) to 28 s (14 atoms, 128 k-points, spin-polarised, light settings) on 4 vCPUs (AMD EPYC), summing to 1.8 min.", "r²SCAN single point, 2 runs (14 atoms, 128 k-points, spin-polarised, light settings): 14 to 15 s each on 16 vCPUs (AMD EPYC).", "r²SCAN relaxation (7 atoms, 256 k-points, 4 steps): 19 s on 4 vCPUs (AMD EPYC).", "r²SCAN single point with band energies (7 atoms, 392 k-points, bands at 180 k-points): 23 s on 4 vCPUs (AMD EPYC).", "r²SCAN single point with density of states (7 atoms, 196 k-points, 1,568-point k-mesh for the density of states): 15 s on 4 vCPUs (AMD EPYC).", "r²SCAN+SOC single point with density of states (7 atoms, 196 k-points, 1,568-point k-mesh for the density of states): 18 s on 16 vCPUs (AMD EPYC).", "Together these used 24 vCPU-minutes."]}}